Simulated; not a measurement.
{"formula": "BaAs2O6", "space_group": "C2/c", "property": "lattice thermal conductivity", "of": {"temperature_K": 600}, "method": {"name": "the phonons' Boltzmann equation with three-phonon, four-phonon and isotope scattering, and wave-like tunnelling between branches, on forces from r²SCAN", "program": "The DFT code, phono3py 4.13 and FourPhonon 1.3, with our own scripts for the force constants", "known_error": "In our test of r²SCAN near 300 K on 44 crystals that are bonded in three dimensions, it lay typically 13% above single crystals' measured values and 50% above polycrystals', and one in ten was off by a factor of 2."}, "notes": ["The crystal is taken as perfectly ordered, and any mixing of its elements on one kind of site, as in a solid solution, would usually lower the conductivity, and greatly if their masses differ widely.", "The conductivity is a mean over directions, for the perfect lattice as it is at 0 K, whether or not that survives to this temperature.", "The force constants were fitted to the forces in 78 randomly displaced supercells, with Born charges found by perturbation theory with r²SCAN.", "The strongest bonds set the cubic forces' share, which says little of a loosely held atom.", "The carriers' medians are weighted by the heat that each mode carries, and that of the free path needn't be the product of the other two. These medians follow whichever modes still carry the heat, so more scattering can raise them.", "The carriers' speed along a direction is only its part that way, and the figures that name no direction are of the mean.", "Branches are counted from the lowest at each wavevector.", "The phonons' mesh has 378 wavevectors, and a listed mode's share of the heat is that of all its equivalent wavevectors together. The modes nearest Γ also stand for the longer waves that the mesh misses, so their shares, and those of the lowest frequencies, depend on the mesh.", "Tunnelling between branches is in the conductivity, and is left out of the shares of the heat and of the medians.", "The grains' walls are taken to scatter every phonon. The values by axis within one grain have the bulk crystal's tunnelling.", "An element's sites are numbered in the order in which the structure lists them.", "Wavevectors q are in the reciprocal axes of the conventional cell. After ≡ comes the shortest equivalent one.", "The remaining notes are on the crystal's structure and ground state.", "A real form can lie above another if it is made at high pressure or temperature. DFT can also misrank two forms, as r²SCAN puts rutile above anatase, and hcp Co above bcc.", "The gap in r²SCAN is typically 20 to 30% too narrow, by our tests."], "values": {"conductivity_W_per_m_K": 2.1, "conductivity_by_axis_W_per_m_K": {"a": 2.0, "b": 1.8, "c": 3.1}, "principal_conductivities_W_per_m_K": [1.5, 1.8, 3.1], "isotopically_pure_conductivity_W_per_m_K": 2.1, "conductivity_in_100_nm_grains_W_per_m_K": 1.9, "conductivity_by_axis_within_one_100_nm_grain_W_per_m_K": {"a": 1.7, "b": 1.6, "c": 2.8}, "frequency_below_which_heat_is_carried_in_100_nm_grains_cm-1": {"50%": 68, "90%": 359}, "percent_of_heat_by_the_lowest_three_branches_in_100_nm_grains": 54, "lattice_thermal_diffusivity_mm2_per_s": 0.81, "isochoric_heat_capacity_MJ_per_m3_K": 2.63, "heat_carriers": {"median_free_path_nm": 8.1, "median_speed_km_per_s": 2.2, "median_lifetime_ps": 4.2, "percent_of_heat_capacity_that_carries_half_the_heat": 1.7}, "heat_carriers_along_the_best_direction": {"median_speed_km_per_s": 2.0, "median_lifetime_ps": 3.3, "percent_of_heat_capacity_that_carries_half_the_heat": 1.7}, "heat_carriers_along_the_worst_direction": {"median_speed_km_per_s": 1.6, "median_lifetime_ps": 4.9, "percent_of_heat_capacity_that_carries_half_the_heat": 0.7}, "frequency_below_which_heat_is_carried_cm-1": {"50%": 64, "90%": 357}, "percent_of_heat_by_frequency_cm-1": {"0 to 50": 39, "50 to 100": 33, "100 to 150": 8, "150 to 200": 2, "200 to 250": 1, "250 to 300": 2, "300 to 350": 4, "350 to 400": 4, "400 to 450": 2, "over 450": 4}, "percent_of_heat_by_branch": {"1": 18, "2": 22, "3": 19, "4": 4, "5": 4, "6": 2, "7 to 54": 30}, "modes_that_carry_the_most_heat": [{"branch": 3, "at": "q = (1/7, 0, −1/9)", "equivalent_wavevectors": 2, "frequency_cm-1": 41, "speed_km_per_s": 4.6, "lifetime_ps": 19, "percent_of_heat": 3.9}, {"branch": 3, "at": "q = (0, 1/3, 0)", "equivalent_wavevectors": 2, "frequency_cm-1": 34, "speed_km_per_s": 5.3, "lifetime_ps": 11, "percent_of_heat": 2.3}, {"branch": 3, "at": "q = (1/7, 0, 0)", "equivalent_wavevectors": 2, "frequency_cm-1": 34, "speed_km_per_s": 3.9, "lifetime_ps": 10, "percent_of_heat": 1.6}, {"branch": 3, "at": "q = (1/7, 1/3, −1/9)", "equivalent_wavevectors": 4, "frequency_cm-1": 49, "speed_km_per_s": 3.8, "lifetime_ps": 6.6, "percent_of_heat": 1.5}, {"branch": 3, "at": "q = (1/7, 1/3, 0)", "equivalent_wavevectors": 4, "frequency_cm-1": 44, "speed_km_per_s": 4.0, "lifetime_ps": 5.7, "percent_of_heat": 1.4}, {"branch": 2, "at": "q = (1/7, 1/3, −1/9)", "equivalent_wavevectors": 4, "frequency_cm-1": 30, "speed_km_per_s": 2.8, "lifetime_ps": 12, "percent_of_heat": 1.4}, {"branch": 3, "at": "q = (0, 1/3, 1/9)", "equivalent_wavevectors": 4, "frequency_cm-1": 51, "speed_km_per_s": 3.8, "lifetime_ps": 5.5, "percent_of_heat": 1.2}, {"branch": 2, "at": "q = (1/7, 1/3, 0)", "equivalent_wavevectors": 4, "frequency_cm-1": 29, "speed_km_per_s": 2.6, "lifetime_ps": 11, "percent_of_heat": 1.2}], "heat_capacity_weighted_anharmonic_linewidth_percent_of_frequency": 3.3, "cubic_forces_at_classical_thermal_displacements_percent_of_harmonic": 19, "four_phonon_percent_of_heat_carrying_phonons_scattering": 14, "tunnelling_percent_of_conductivity": 19}, "structure": {"cell": {"a": 7.358, "b": 17.848, "c": 4.991, "beta": 128.47}, "sites": [["Ba", "4e", 0, 0.1442, 0.25], ["As", "4e", 0, 0.5344, 0.25], ["As", "4e", 0, 0.6878, 0.25], ["O", "8f", 0.1443, 0.2678, 0.6459], ["O", "8f", 0.1776, 0.4695, 0.6059], ["O", "8f", 0.1834, 0.3844, 0.0374]], "relaxed_in": "r²SCAN", "starting_structure": "a calculated one from the Materials Project"}, "ground_state": {"method": "r²SCAN", "program": "dft", "energy_above_hull_meV_per_atom": 10, "magnetic_order": "none"}, "notes_on_the_results": {"notes": ["The direction of the lowest principal value lies 4° from the normal to b and c.", "The conductivity would be 16% higher without four-phonon scattering, and unchanged in the relaxation-time approximation.", "Our own correction for the longest sound waves, which phono3py's mesh samples poorly, gives 9% of the conductivity.", "Tunnelling isn't calculated again for the mean values without four-phonon scattering, with one isotope of each element and in grains, but is held at 0.40 W/(m K).", "By the fitted force constants, the lowest optical mode at Γ is 67 cm⁻¹, with 54% of its kinetic energy on O (34% on O1 and 12% on O2), 31% on As (27% on As1) and 15% on Ba; and the lowest mode of the waves that double the cell, at the zone-boundary point q = (1, 0, 0) ≡ (0, 1, 0), is 36 cm⁻¹, moving the atoms mostly along c, with 44% of its kinetic energy on Ba, 34% on O (29% on O1) and 22% on As (21% on As2). Under 40 cm⁻¹ the fit can be off by tens of cm⁻¹, and can hide a weak instability.", "A separate calculation of its harmonic spectrum, by frozen waves, found no imaginary mode at its own wavevectors.", "The remaining notes are on the crystal's structure and ground state.", "The crystal lies 10 meV per atom above another structure of this formula, one built by analogy with a form of SrAs₂O₆, in space group P6_3/mcm."]}, "run_times": {"this_property": ["Drawing of randomly displaced supercells: 2 s on 4 vCPUs (AMD EPYC).", "r²SCAN single point, 26 runs: from 12 s (54 atoms, 3 k-points) to 25 s (90 atoms, 2 k-points) on 4 vCPUs (AMD EPYC), summing to 8.0 min.", "r²SCAN single point, 56 runs: from 8 s (72 atoms, 4 k-points) to 23 s (90 atoms, 2×2×2 k-mesh) on 16 vCPUs (AMD EPYC), summing to 13 min.", "r²SCAN DFPT permittivity and Born charges with their ground state (18 atoms, 36 k-points, further k-points of its own for the field's response): 17 s on 16 vCPUs (AMD EPYC).", "phono3py and FourPhonon, phonon Boltzmann transport with three-phonon scattering and randomly sampled four-phonon processes, after a fit of force constants to given forces (18 atoms, 378 three-phonon q-points): 6.7 min on 16 vCPUs (Intel Xeon).", "Together these used 5.8 vCPU-hours."]}}